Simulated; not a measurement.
{"formula": "Ca8Ni2Zn", "space_group": "Cm", "property": "orbital make-up of the electronic states", "method": {"name": "r²SCAN, with Löwdin's projections of the states", "program": "our DFT code", "known_error": "In our tests on 61 crystals, our DFT code and VASP agreed within 0.05 eV on a centre and 1 point on a share nine times in ten, but another choice of orbitals often changes a share by 10 to 60% of itself, and typically moves a centre by 0.1 eV, or by 0.3 for an early metal's d and 0.7 for a metal's p."}, "notes": ["Our DFT code projects the states on free atoms' orbitals, made orthogonal by Löwdin's method, and our own script averages over energy, so counts and shares are approximate.", "A shell's centre is the mean energy of the middle 80% of its filled states, over all its element's atoms, and its marks are the means around their 10% and 90% points. Its count includes its share of the bonds, so a formally empty shell has one too.", "In our tests against measurement (in arXiv:1505.05245 and arXiv:2007.11150), r²SCAN put the d states of Zn and Cd 1.6 to 3.2 eV too high.", "Energies are from the Fermi level, and states are counted down to −12 eV, or −17 for Zn 3d. A shell may have gaps between its marks, so its centre is a mean and needn't be a level. Weight in a distant band can pull a mark far out, and the centre too.", "Densities of states are of both spins, and are converged to about 5%, except beside narrow peaks and in dips. Those at the Fermi level are averaged over about 0.1 eV, so beside a steep edge they take in its tail.", "The rest of the states lies in shells that aren't named, such as most elements' outer s, or in no orbital, as between the atoms. Most metals' empty p shells aren't projected on, so their neighbours' counts and shares take in part of that weight.", "The empty d shell of Ca is projected on for the shares, and not for the counts.", "The d shell of Ca is wide enough to take in part of the neighbours' states, so its weight at the Fermi level can be too high."], "values": {"filled_shells": {"Ni 3d": {"electrons_per_atom": 9.2, "centre_eV": -1.4, "lower_mark_eV": -1.6, "upper_mark_eV": -1.1}, "Zn 3d": {"electrons_per_atom": 10.0, "centre_eV": -7.15, "lower_mark_eV": -7.2, "upper_mark_eV": -7.1}}, "states_at_the_fermi_level_per_eV_per_atom": 0.75, "mean_states_per_eV_per_atom_in_ranges_from_the_fermi_level": {"−1.5 to 0 eV": 1.35, "−0.3 to 0 eV": 0.69, "0 to 0.3 eV": 0.71, "0 to 1.5 eV": 1.02}, "shares_at_the_fermi_level_percent": {"Ca 3d": 55, "Ni 3d": 7, "the rest": 39}, "states_at_the_fermi_level_per_eV_per_atom_of_its_element": {"Ca 3d": 0.56, "Ni 3d": 0.27, "Zn 3d": 0.004}}, "structure": {"cell": {"a": 8.904, "b": 13.127, "c": 5.927, "beta": 104.44}, "sites": [["Ca", "2a", 0, 0, 0], ["Ca", "2a", 0.2528, 0, 0.6013], ["Ca", "4b", 0.1229, 0.2647, 0.7962], ["Ca", "4b", 0.3233, 0.3663, 0.3835], ["Ca", "4b", 0.4244, 0.1348, 0.2054], ["Ni", "4b", 0.1253, 0.1866, 0.301], ["Zn", "2a", 0.6253, 0, 0.9057]], "relaxed_in": "r²SCAN", "starting_structure": "a calculated one from the Alexandria database"}, "ground_state": {"method": "r²SCAN", "program": "our DFT code", "energy_above_hull_meV_per_atom": 107, "magnetic_order": "none"}, "notes_on_the_results": {"notes": ["Within 1.5 eV of the Fermi level the density of states, per eV and atom and averaged over about 0.1 eV, is highest (4.89) at −1.35 eV. It stays above half of that from −1.63 to −1.23 eV, which reaches beyond those 1.5 eV. Within 1.5 eV of the Fermi level it is lowest (0.47) at −0.95 eV."]}, "run_times": {"this_property": ["Our DFT code, r²SCAN single point with density of states, 2 runs (11 atoms, 150 k-points, 972-point k-mesh for the density of states): 85 s to 1.9 min each on 16 vCPUs (AMD EPYC).", "Of these, the runs added for the analysis of the shells (methods run: r²SCAN) used 23 vCPU-minutes.", "Of these, the runs added for the analysis of the Fermi level (methods run: r²SCAN) used 31 vCPU-minutes.", "A calculation may also rest on runs that weren't added for it."]}}